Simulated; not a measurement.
{"formula": "ZnMn2O4", "space_group": "I4_1/amd", "property": "electric field gradients and quadrupole couplings", "method": {"name": "r²SCAN+U (U = 1.7 eV on Mn)", "program": "dft", "known_error": "In our tests on 74 crystals, none a known magnet or with a U, 83 quadrupole couplings lay typically 10% from the measured ones, but small ones can be far off, and in four salts with nearly degenerate d orbitals Fe's Mössbauer splittings were mostly 1.6 to 3 times too large."}, "notes": ["The gradients are for atoms at rest. Vzz is the tensor's principal value of largest size. A coupling is the size of eQVzz/h, for the isotope's tabulated quadrupole moment Q (Stone, IAEA, INDC(NDS)-0833, 2021).", "The gradients are those of the magnetic state, whose order, uneven filling of the orbitals or slight distortion can give a site a gradient or an asymmetry that the structure's symmetry forbids. Where it makes a site's atoms differ, the largest is given. An NQR line leaves out the hyperfine field of that order, which would split it.", "The remaining notes are on the crystal's structure and ground state.", "In our tests on oxides, the gap in r²SCAN with a U missed measured ones by 0.5 eV on average, and was about as often too wide as too narrow.", "r²SCAN+U can choose the wrong magnetic order, or give one to a crystal that really has none."], "caution": "The crystal's structure or ground state is in some doubt; see the notes after the results.", "structure": {"origin_choice": 2, "cell": {"a": 5.721, "c": 9.265}, "sites": [["Zn", "4a", 0, 0.75, 0.125], ["Mn", "8d", 0, 0, 0.5], ["O", "16h", 0, 0.0237, 0.2546]], "relaxed_in": "r²SCAN+U (U = 1.7 eV on Mn)", "starting_structure": "a calculated one from the Materials Project"}, "values": {"sites": {"Zn": {"Vzz_1e21_V_per_m2": -1.15, "asymmetry": 0.31, "isotope": "67Zn", "quadrupole_coupling_size_MHz": 3.4, "highest_NQR_line_MHz": 1.0}, "Mn": {"Vzz_1e21_V_per_m2": 1.72, "asymmetry": 0.34, "Vzz_axis": "at right angles to c", "isotope": "55Mn", "quadrupole_coupling_size_MHz": 13.7, "highest_NQR_line_MHz": 4.02}, "O": {"Vzz_1e21_V_per_m2": -3.62, "asymmetry": 0.57, "isotope": "17O", "quadrupole_coupling_size_MHz": 2.24, "highest_NQR_line_MHz": 0.637}}}, "ground_state": {"method": "r²SCAN+U", "program": "dft", "energy_above_hull_meV_per_atom": 0, "magnetic_order": "antiferromagnetic"}, "notes_on_the_results": {"notes": ["By Löwdin's projections, Mn's d orbitals hold 5.05 electrons, and dxy + dx²−y² − (dxz + dyz)/2 − dz² is +0.21, with z along the axis of Vzz. These counts move charge from anions to cations, so they compare only between sites with like neighbours, and to about 0.03 electron. A positive imbalance makes Vzz more positive, but uneven p orbitals, which aren't counted, often outweigh it.", "The remaining notes are on the crystal's structure and ground state.", "The crystal's relaxation began in space group C2/m with 14 atoms in the primitive cell, and ended within 0.03 Å of the higher symmetry of space group I4_1/amd.", "In its magnetic order, a distortion strains the crystal by up to 0.4%, which is averaged out in the structure that is given.", "The electrons with a U may settle in several states, and this is the lowest that a search found in this cell."]}, "run_times": {"this_property": ["r²SCAN+U single point with electric field gradients (14 atoms, 245 k-points, spin-polarised): 19 s on 16 vCPUs (AMD EPYC).", "r²SCAN+U single point (14 atoms, 245 k-points, spin-polarised): 25 s on 16 vCPUs (AMD EPYC).", "Together these used 12 vCPU-minutes."]}}